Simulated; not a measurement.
{"formula": "Rb2SrThS4", "space_group": "P2/m", "property": "point defect", "of": {"defect": "S vacancy", "site": ["S", "2m", 0.2556, 0, 0.701]}, "method": {"name": "DD-RSH-CAM supercell at one k-point, with the atoms held where r²SCAN+rVV10 left them after a search in PBEsol, and corrected for its size", "program": "VASP 6.6.1, with our DFT code for the band gap and the permittivities, and pydefect 0.10.1 for the correction", "known_error": "Seven anion vacancies' levels were 0.2 eV from measured ones on average."}, "notes": ["Charges from +2 to 0 were calculated, in a supercell of 48 atoms whose images lie 11.3 Å apart. There, at one mean-value k-point, away from Γ, VASP relaxed seven defect structures with PBEsol, and then, with r²SCAN+rVV10, the best at each charge that the defect held. A relaxation stops, often at its first step in the second functional, once it is predicted to gain under 4 meV more in the first or 8 meV in the second, and that gain is counted. One that runs out of steps may have up to 50 meV left. The size correction (after Kumagai and Oba) uses a static permittivity of 7.2 to 12.3 by axis. Of two sites it is on the one that is lowest at a charge of +2, by 0.78 eV in PBEsol. Its other charges were started only there, and on another site its levels may differ.", "The remaining notes are on the crystal's structure and ground state.", "The gap in r²SCAN+rVV10 is typically 20 to 30% too narrow, by our tests."], "caution": "Some of these results are doubtful; see the notes after them.", "structure": {"cell": {"a": 7.405, "b": 4.277, "c": 7.987, "beta": 107.87}, "sites": [["Rb", "1a", 0, 0, 0], ["Rb", "1e", 0.5, 0.5, 0], ["Sr", "1f", 0, 0.5, 0.5], ["Th", "1g", 0.5, 0, 0.5], ["S", "2m", 0.2556, 0, 0.701], ["S", "2n", 0.2831, 0.5, 0.3007]], "relaxed_in": "r²SCAN+rVV10", "starting_structure": "a calculated one from the Alexandria database"}, "values": {"host_band_gap_eV": 4.04, "stable_charges": [2, 1, 0], "further_charges_may_be_stable": true, "transition_levels": [{"charges": "+2/+1", "above_valence_band_eV": 2.62, "below_conduction_band_eV": 1.42}, {"charges": "+1/0", "above_valence_band_eV": 3.73, "below_conduction_band_eV": 0.31}]}, "ground_state": {"method": "r²SCAN+rVV10", "program": "our DFT code", "energy_above_hull_meV_per_atom": 1, "magnetic_order": "none"}, "notes_on_the_results": {"notes": ["VASP then ran DD-RSH-CAM on three of the defect's structures and on the perfect cell, with the atoms held. Those are the states that were stable in r²SCAN or might become so, and the hybrid hasn't tested any other charge. The valence-band top is the perfect cell's highest level, moved by r²SCAN's step from its k-point to the true top, and the gap of 4.0 eV is DD-RSH-CAM's by our DFT code. These values leave out spin–orbit coupling, which hardly changes the ground state's gap. DD-RSH-CAM's share of exact exchange falls from 100% at short range to 24% at long range, which is the inverse of the crystal's electronic permittivity, and is half way between at 0.4 Å. Where a band edge is made of f levels, DD-RSH-CAM's gap can be far too wide. In our tests of CeO₂ and ThO₂, whose f shells are empty, it is 5.0 and 7.3 eV, where HSE06 gives 3.6 and 6.1.", "As the Fermi level rises through the gap, the defect's charge goes from +2 to +1, then 0. (+2/+1) lies 2.62 eV above the valence-band top and 1.42 eV below the conduction-band bottom. (+1/0) lies 3.73 eV above the valence-band top and 0.31 eV below the conduction-band bottom. No negative state was found to be stable in the gap.", "Counting from the valence-band top, the study from r²SCAN+rVV10's energies, in HSE06's gap of 3.2 eV, has (+2/+1) at 1.85 eV; (+1/0) at 3.11 eV. That puts (+2/+1) 1.35 eV and (+1/0) 0.09 eV below HSE06's conduction-band bottom.", "At a charge of +2, its nearest Th (at first 2.76 Å away) moves about 0.35 Å outwards, its 2 nearest Sr (at first 2.98 Å away) move about 0.25 Å outwards, and its 2 nearest Rb (at first 3.30 Å away) move about 0.1 Å outwards. At a charge of +1, with one unpaired electron and 37% of the atoms' spin on one Th, its nearest Th (at first 2.76 Å away) moves about 0.15 Å outwards, its 2 nearest Sr (at first 2.98 Å away) move about 0.05 Å outwards, and its 2 nearest Rb (at first 3.30 Å away) move by under 0.05 Å on average. At a charge of 0, its nearest Th (at first 2.76 Å away) moves about 0.05 Å outwards, its 2 nearest Sr (at first 2.98 Å away) move about 0.05 Å inwards, and its 2 nearest Rb (at first 3.30 Å away) move about 0.05 Å inwards.", "Much of the conduction-band bottom lies on Th, whose 5f levels r²SCAN+rVV10 misplaces, so the defect's levels are less sure than usual. No run was made at a negative charge, since the search stops where PBEsol shows no level of the defect's own for more electrons, so such a state isn't ruled out."]}, "run_times": {"this_property": ["Our DFT code, r²SCAN DFPT permittivity and Born charges with their ground state (8 atoms, 60 k-points, further k-points of its own for the field's response): 18 s on 16 vCPUs (Intel Xeon).", "Our DFT code, RPA@r²SCAN dielectric matrix at one q-point with its ground state (8 atoms, 2 k-points, 1,004 empty bands, 150 eV screening cutoff): 15 s on 16 vCPUs (Intel Xeon).", "Our DFT code, DD-RSH-CAM single point (8 atoms, 48 k-points): 75 s on 16 vCPUs (Intel Xeon).", "Our DFT code, DD-RSH-CAM's screened stand-in single point with band energies (8 atoms, 48 k-points, bands at 4 k-points): 2.2 min on 16 vCPUs (Intel Xeon).", "Our DFT code, r²SCAN single point, 2 runs (8 atoms): 8 s (36 k-points) and 12 s (168 k-points) on 4 vCPUs.", "Our DFT code, r²SCAN single point with band energies, 3 runs (8 atoms): from 12 s (36 k-points, bands at 30 k-points) to 15 s (36 k-points, bands at 108 k-points) on 4 vCPUs, summing to 40 s.", "Our DFT code, HSE06 single point with band energies (8 atoms, 48 k-points, bands at 4 k-points): 67 s on 16 vCPUs (Intel Xeon).", "Our DFT code, r²SCAN DFPT Γ-point phonons, permittivity and Born charges with their ground state (8 atoms, 60 k-points, further k-points of its own for the field's response): 36 s on 16 vCPUs (Intel Xeon).", "pydefect, finite-size charge corrections, 9 runs: 2 to 3 s each on 4 vCPUs, summing to 21 s.", "Its runs, timed or not, include those on the perfect crystal, and the semilocal search for the defect's structures."]}}